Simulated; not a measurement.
{"formula": "CeB2O4Br", "space_group": "P-1", "property": "magnetic ground state among collinear orders", "method": {"name": "r²SCAN+U (U = 1 eV on Ce)", "program": "dft", "known_error": "On oxides and halides of Ce and uranium we have tested it on only two measured magnets, which are too few to give its error."}, "notes": ["The moments are spins alone, and a site's is that within a sphere whose radius is about 0.4 of its atom's shortest bond.", "The electrons with a U may settle in several states, and this is the lowest that a search found in this cell. The moment on Ce is the spin alone, without the orbital moment, which opposes the spin and is usually larger.", "In our tests on UO₂, CeO₂ and CeF₃, the gap in r²SCAN+U was about 1 to 3 eV too narrow (against the measured gaps in Chen and Kaltsoyannis, J. Phys. Chem. C 126, 11426, 2022; Lukens et al., Chemical Science, 2023; and Itoh et al., Journal of Luminescence, 2009)."], "caution": "Some of these results are doubtful; see the notes after them.", "structure": {"cell": {"a": 4.227, "b": 6.635, "c": 8.441, "alpha": 81.93, "beta": 89.3, "gamma": 72.16}, "sites": [["Ce", "2i", 0.209, 0.0361, 0.2123], ["B", "2i", 0.1669, 0.3495, 0.8588], ["B", "2i", 0.4366, 0.4383, 0.185], ["O", "2i", 0.0983, 0.4649, 0.1691], ["O", "2i", 0.161, 0.1536, 0.9228], ["O", "2i", 0.3665, 0.7626, 0.7993], ["O", "2i", 0.4788, 0.3744, 0.8282], ["Br", "2i", 0.1437, 0.2133, 0.5433]], "relaxed_in": "r²SCAN+U (U = 1 eV on Ce)", "starting_structure": "a calculated one from the Open Quantum Materials Database"}, "values": {"magnetic_order": "ferromagnetic", "kind_of_order_is_decided_in_this_method": false, "net_moment_μB_per_formula_unit": 1.0, "magnetisation_T": 0.1, "site_moments_μB": {"Ce": 0.95}}, "ground_state": {"method": "r²SCAN+U", "program": "dft", "energy_above_hull_meV_per_atom": 0}, "notes_on_the_results": {"notes": ["The lowest orders that were compared lie within 1 meV per magnetic atom of each other, so in this method the crystal would order only below about 10 K, if at all, unless other pairs of spins couple more strongly.", "The magnetic order is undecided, since the lowest states are too close to rank with confidence. One of them has opposed spins and no net moment, and the values are for another.", "This is the lowest state found from 17 collinear starts. The gap depends on the order: in r²SCAN+U and on the same k-points, another state, with opposed spins and no net moment, has a gap that is 0.06 eV wider."]}}